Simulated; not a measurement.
{"formula": "ZnPdPt2O6", "space_group": "Cmmm", "property": "electronic permittivity and Born charges", "method": {"name": "HSE06 perturbation theory, with the ions held, on the structure from r²SCAN", "program": "dft", "known_error": "In our tests of HSE06 on 19 crystals without moments, the electronic permittivity was typically 2% from the measured one, and at worst 35% too low."}, "notes": ["The indices and the reflectance, at normal incidence, hold well below the gap and above the vibrations, and the polarisability is by Clausius and Mossotti's relation. A single permittivity is a mean over directions, and the single index and the reflectance follow from the mean electronic permittivity. The principal indices are listed lowest first, and the birefringence is their spread.", "Tensors have x along a and y in the plane of a and b, and a Born tensor is that of the atom at its site's listed position, with a row for each direction of the field. An element's sites are numbered in the structure's order.", "The structure's stability wasn't tested in HSE06.", "The values leave out spin–orbit coupling.", "The remaining notes are on the crystal's structure and ground state.", "The gap of an oxide of Zn, Cd, In or tetravalent Sn in r²SCAN is often half the real one."], "caution": "Some of these results are doubtful; see the notes after them.", "values": {"electronic_permittivity": 7.14, "refractive_index": 2.67, "principal_refractive_indices": [2.58, 2.674, 2.76], "birefringence": 0.18, "reflectance_below_the_gap": 0.207, "electronic_polarisability_Å3_per_formula_unit": 17.9, "electronic_permittivity_tensor": [[7.15, 0, 0], [0, 6.66, 0], [0, 0, 7.62]], "born_charges_e": [{"site": "Zn", "mean": 2.52, "tensor": [[2.06, 0, 0], [0, 3.3, 0], [0, 0, 2.21]]}, {"site": "Pd", "mean": 1.33, "tensor": [[2.37, 0, 0], [0, 2.28, 0], [0, 0, -0.65]]}, {"site": "Pt", "mean": 3.01, "tensor": [[2.46, 1.43, 0], [0.95, 1.63, 0], [0, 0, 4.94]]}, {"site": "O1", "mean": -1.74, "tensor": [[-2.96, 0, 0], [0, -1.36, 0], [0, 0, -0.9]]}, {"site": "O2", "mean": -1.6, "tensor": [[-0.86, 0.63, 0], [0.66, -1.53, 0], [0, 0, -2.41]]}]}, "structure": {"cell": {"a": 7.097, "b": 9.95, "c": 3.156}, "sites": [["Zn", "2a", 0, 0, 0], ["Pd", "2b", 0.5, 0, 0], ["Pt", "4f", 0.25, 0.25, 0.5], ["O", "4j", 0, 0.1494, 0.5], ["O", "8p", 0.2108, 0.3719, 0]], "relaxed_in": "r²SCAN", "starting_structure": "a calculated one, made by putting other elements into a structure from the Materials Project or the Crystallography Open Database and relaxing it with the learned potential PET-OMat"}, "ground_state": {"method": "r²SCAN", "program": "dft", "energy_above_hull_meV_per_atom": 0, "magnetic_order": "none"}, "notes_on_the_results": {"notes": ["Where the gap without exact exchange is narrow or closed, as it is here, HSE06's electronic permittivity can be far off."]}, "run_times": {"this_property": ["HSE06 single point (10 atoms, 72 k-points): 11 s on 16 vCPUs (AMD EPYC).", "HSE06 DFPT permittivity and Born charges with their ground state (10 atoms, 72 k-points, further k-points of its own for the field's response): 56 s on 16 vCPUs (AMD EPYC).", "Together these used 18 vCPU-minutes."]}}